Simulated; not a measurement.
{"formula": "Ni5Rh2Cu", "space_group": "I4/mmm", "property": "Bader charges", "method": {"name": "r²SCAN, with Bader's analysis of the density", "program": "our DFT code", "known_error": "In our tests on over 100 crystals, our DFT code's and VASP's mean charges of an element differed by 0.01 e in the median, and by about 0.3 e at most, in perchlorates, where our DFT code's match a calculation with all the electrons."}, "notes": ["Sites are numbered by element in the order of the structure's list, and are given only where an element's atoms differ by 0.05 e or more.", "A Bader charge is not an oxidation state: in a salt it's usually smaller, and in an alloy it also counts how the atoms share the space.", "Our own script averages the atoms' charges, and gives any maximum of the density on a bond between two like atoms of a non-metal or metalloid to those atoms.", "Electrons between the atoms, as in an electride, count as an atom's unless the density has a maximum there.", "The remaining notes are on the crystal's structure and ground state.", "r²SCAN can give a metal moments that are too large, or that the real one lacks, and can choose the wrong order."], "caution": "The crystal's structure or ground state is in some doubt; see the notes after the results.", "values": {"mean_charges_e": {"Ni": 0.06, "Rh": -0.17, "Cu": 0.02}, "charges_of_unlike_sites_e": {"Ni1": -0.01, "Ni2": 0.08}, "mean_basin_volumes_Å3": {"Ni": 10.8, "Rh": 14.0, "Cu": 10.9}}, "structure": {"cell": {"a": 3.653, "c": 13.922}, "sites": [["Ni", "2a", 0, 0, 0], ["Ni", "8g", 0, 0.5, 0.1197], ["Rh", "4e", 0, 0, 0.2515], ["Cu", "2b", 0, 0, 0.5]], "relaxed_in": "r²SCAN", "starting_structure": "a calculated one from the Alexandria database"}, "ground_state": {"method": "r²SCAN", "program": "our DFT code", "energy_above_hull_meV_per_atom": 48, "magnetic_order": "ferromagnetic"}, "notes_on_the_results": {"notes": ["The remaining notes are on the crystal's structure and ground state.", "The ground state leaves out spin–orbit coupling, which is strong on Rh, and can change or remove the moments, and with them the order and any gap."]}, "run_times": {"this_property": ["Our DFT code, r²SCAN single point with Bader charges (8 atoms, 1,125 k-points, spin-polarised): 2.5 min on 4 vCPUs (Intel Xeon)."]}}